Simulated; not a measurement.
{"formula": "CaAg2AlF8", "space_group": "P2/m", "property": "band gap", "method": {"name": "HSE06, without phonons or spin–orbit coupling", "program": "dft", "known_error": "We have no test on such magnets, and in our tests on 44 magnetic insulators of 3d metals HSE06 missed the measured gap by 0.7 eV on average."}, "notes": ["The least direct gap is taken within one spin.", "Coordinates of k are in the reciprocal axes of the conventional cell.", "The remaining notes are on the crystal's structure and ground state.", "r²SCAN can choose the wrong magnetic order, or give one to a crystal that really has none."], "caution": "The crystal's structure or ground state is in some doubt; see the notes after the results.", "values": {"band_gap_eV": 0.95, "gap_type": "indirect", "valence_top_at": "Γ", "conduction_bottom_at": "zone-boundary point k = (0, 0.5, 0.5)", "least_direct_gap_eV": 1.01, "least_direct_gap_at": "Γ", "sizes_of_the_largest_moments_within_atomic_spheres_μB": {"Ag": 0.33, "F": 0.12}}, "structure": {"cell": {"a": 4.948, "b": 6.59, "c": 5.171, "beta": 93.49}, "sites": [["Ag", "2i", 0, 0.2693, 0], ["Ca", "1g", 0.5, 0, 0.5], ["Al", "1h", 0.5, 0.5, 0.5], ["F", "2m", 0.1378, 0, 0.2248], ["F", "2n", 0.1965, 0.5, 0.2798], ["F", "4o", 0.3618, 0.2972, 0.6895]], "relaxed_in": "r²SCAN", "starting_structure": "a calculated one from the Alexandria database"}, "ground_state": {"method": "r²SCAN", "program": "dft", "energy_above_hull_meV_per_atom": 66, "band_gap_eV": 0.45, "magnetic_order": "ferromagnetic", "kind_of_order_is_decided_in_this_method": false}, "notes_on_the_results": {"notes": ["Both edges belong to the minority spin.", "The remaining notes are on the crystal's structure and ground state.", "The magnetic order is undecided, since the lowest states are too close to rank with confidence.", "The gap depends on the order: in r²SCAN and on the same k-points, another state, with opposed spins and no net moment, has a gap that is 0.06 eV wider."]}, "run_times": {"this_property": ["HSE06 single point with band energies (12 atoms, 54 k-points, bands at 6 k-points, spin-polarised): 37 s on 16 vCPUs (AMD EPYC).", "PBEsol+U single point, 2 runs (12 atoms, 20 k-points, spin-polarised): 7 s each on 4 vCPUs (AMD EPYC).", "PBEsol+U search for the lowest filling of the orbitals (12 atoms, 20 k-points, spin-polarised, light settings): 6 s on 4 vCPUs (AMD EPYC).", "HSE06 single point with band energies (12 atoms, 54 k-points, bands at 6 k-points, spin-polarised): 2.5 min on 16 vCPUs (AMD EPYC).", "Together these used 50 vCPU-minutes."]}}